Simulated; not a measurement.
{"formula": "NiRhP", "space_group": "P4/nmm", "property": "surface energy and work function", "of": {"face": "(1 1 1)", "termination": "P, with Rh at 0.28 Å beneath it as cut"}, "method": {"name": "r²SCAN on a slab", "program": "dft", "known_error": "In our r²SCAN tests, work functions were 0.2 eV too low on average and up to 0.7 (37 faces of 16 crystals), and five elements' mean surface energies within 21% of measurement; compounds' are untested."}, "notes": ["The slab has no spin, so any moment that Ni would take up at the face is left out.", "The surface stress is rough: in our test on one face of a metal, it went from 0.8 to 1.9 N/m with the mesh and the thickness.", "The slab is bare and stoichiometric. A learned potential (PET-OMat) chose its cut and starting positions, from which r²SCAN relaxed it. A reconstruction may have been missed, and no other thickness was tried."], "values": {"surface_energy_J_per_m2": 1.6, "work_function_eV": 5.05, "tensile_surface_stress_averaged_over_directions_N_per_m": 2.7, "outer_atoms_move_out_from_slab_middle_A": {"P": -0.15}}, "structure": {"origin_choice": 2, "cell": {"a": 3.491, "c": 5.833}, "sites": [["Ni", "2a", 0.75, 0.25, 0], ["Rh", "2c", 0.25, 0.25, 0.3682], ["P", "2c", 0.25, 0.25, 0.753]], "relaxed_in": "r²SCAN", "starting_structure": "a calculated one from the Materials Project", "slab": {"atoms": 30, "thickness_A": 11.4, "surface_cell": {"a": 4.94, "b": 6.8, "gamma": 68.7}}}, "ground_state": {"method": "r²SCAN", "program": "dft", "energy_above_hull_meV_per_atom": 0, "magnetic_order": "none"}, "notes_on_the_results": {"notes": ["The cut breaks 12.8 Ni–P (2.26 Å), 12.8 Ni–Rh (2.77 Å), 12.8 Rh–P (2.57 Å), 6.4 Ni–Ni (2.47 Å) and 6.4 Rh–Rh (2.91 Å) bonds per nm², for the two new faces together."]}, "run_times": {"this_property": ["The learned potential PET-OMat, first guess at the structure, which DFT may not use (6 atoms): 16 s on 4 vCPUs (AMD EPYC).", "The learned potential PET-OMat, screening and relaxations of candidate slabs, 3 runs (at most 112 atoms): from 32 s (1 face) to 1.9 min (12 faces) on 16 vCPUs, summing to 3.1 min.", "r²SCAN relaxation in a fixed cell, 3 runs (cell with vacuum, 5 steps): from 14 s (18 atoms, 121 k-points) to 53 s (30 atoms, 64 k-points) on 16 vCPUs (AMD EPYC), summing to 92 s.", "r²SCAN single point, 3 runs (cell with vacuum): from 18 s (18 atoms, 256 k-points) to 38 s (24 atoms, 160 k-points) on 16 vCPUs (AMD EPYC), summing to 86 s.", "r²SCAN single point, 3 runs (6 atoms): from 16 s (3,072 k-points) to 89 s (3,509 k-points) on 4 vCPUs (AMD EPYC), summing to 2.2 min.", "Together these used 1.8 vCPU-hours.", "These runs were for 3 cuts of its faces together."]}}